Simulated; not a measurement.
{"formula": "PO2F", "space_group": "P2_12_12_1", "property": "Seebeck coefficient against doping and temperature", "of": {"carriers": "electrons"}, "method": {"name": "Boltzmann equation at a constant relaxation time, on r²SCAN's bands with spin–orbit coupling and without rVV10", "program": "The DFT code and BoltzTraP2 26.3.1", "known_error": "In our only tests with gaps over 1 eV in r²SCAN, on three oxides and TiCoSb, whose gaps reach 2.2 eV, it fell short of all 14 measured coefficients, typically by a third. Our checks add no k-points between the lines that a note describes, so a value can occasionally be off by several times what they show, above all where many bands cross near an edge, as in a supercell."}, "notes": ["Each mass is that of one parabolic band with as many electrons and the same conductivity or Seebeck coefficient.", "The values without an axis are for grains of all orientations side by side.", "While one sign of carrier conducts, the coefficient depends on how the relaxation time changes with energy, and not on its length. The second set of values has scattering in proportion to the density of states, which in doped crystals missed measurements by more, nearly always falling short, and sometimes had the wrong sign.", "The highest power factor is sought among the dopings of 10¹⁷ to 10²¹ per cm³ that give the coefficient the carriers' own sign, and leave the Fermi level within 0.5 eV of the gap.", "Doping only moves the Fermi level in the static crystal's bands, which is crude at 10²¹ per cm³. Phonon drag and polarons are left out, and whether the crystal can be so doped or so heated isn't calculated.", "The remaining notes are on the crystal's structure and ground state.", "The gap in r²SCAN+rVV10 is typically 20 to 30% too narrow, by our tests."], "caution": "The crystal's structure or ground state is in some doubt; see the notes after the results.", "values": {"net_doping_per_cm3": [1e+18, 1e+19, 1e+20, 1e+21], "seebeck_coefficient_microvolt_per_K": {"300 K": [-425, -233, -79, null], "600 K": [-516, -319, -140, null], "900 K": [-569, -372, -185, null]}, "seebeck_coefficient_with_scattering_by_density_of_states_microvolt_per_K": {"300 K": [-380, -191, -53, null], "600 K": [-468, -273, -102, null], "900 K": [-520, -323, -140, null]}, "seebeck_coefficient_by_axis_microvolt_per_K": {"a": {"300 K": [-425, -233, -80, null], "600 K": [-516, -320, -141, null], "900 K": [-570, -372, -186, null]}, "b": {"300 K": [-425, -233, -79, null], "600 K": [-515, -319, -140, null], "900 K": [-568, -371, -184, null]}, "c": {"300 K": [null, null, -79, null], "600 K": [-516, -319, -140, null], "900 K": [-569, -372, -185, null]}}, "conductivity_over_relaxation_time_1e18_per_ohm_m_s": {"300 K": [0.047, 0.47, 4.6, null], "600 K": [0.046, 0.46, 4.5, null], "900 K": [0.045, 0.45, 4.4, null]}, "conductivity_over_relaxation_time_by_axis_1e18_per_ohm_m_s": {"a": {"300 K": [0.052, 0.52, 5.0, null], "600 K": [0.051, 0.5, 4.9, null], "900 K": [0.049, 0.49, 4.8, null]}, "b": {"300 K": [0.044, 0.44, 4.3, null], "600 K": [0.043, 0.43, 4.2, null], "900 K": [0.042, 0.42, 4.1, null]}, "c": {"300 K": [null, null, 4.4, null], "600 K": [0.044, 0.44, 4.3, null], "900 K": [0.043, 0.43, 4.2, null]}}, "fermi_level_above_the_conduction_band_bottom_eV": {"300 K": [-0.06, 0.0, 0.13, null], "600 K": [-0.18, -0.06, 0.11, null], "900 K": [-0.32, -0.14, 0.08, null]}, "conductivity_mass_in_electron_masses": {"300 K": [0.6, 0.6, 0.62, null], "600 K": [0.61, 0.62, 0.63, null], "900 K": [0.63, 0.63, 0.65, null]}, "seebeck_mass_in_electron_masses": {"300 K": [0.59, 0.59, 0.59, null], "600 K": [0.59, 0.59, 0.6, null], "900 K": [0.6, 0.6, 0.6, null]}, "highest_power_factor_over_relaxation_time_1e10_W_per_m_K2_s": {"300 K": 3.2, "600 K": 8.8, "900 K": 16}, "doping_at_that_power_factor_per_cm3": {"300 K": 4e+19, "600 K": 1e+20, "900 K": 2e+20}, "seebeck_coefficient_at_that_power_factor_microvolt_per_K": {"300 K": -131, "600 K": -133, "900 K": -134}, "gap_of_these_bands_eV": 6.48}, "structure": {"cell": {"a": 4.597, "b": 4.745, "c": 8.902}, "sites": [["P", "4a", 0.3104, 0.1588, 0.0941], ["O", "4a", 0.134, 0.2812, 0.9558], ["O", "4a", 0.2365, 0.2608, 0.2421], ["F", "4a", 0.2192, 0.158, 0.5698]], "relaxed_in": "r²SCAN+rVV10", "starting_structure": "a calculated one from the Open Quantum Materials Database"}, "ground_state": {"method": "r²SCAN+rVV10", "program": "dft", "energy_above_hull_meV_per_atom": 15, "magnetic_order": "none"}, "notes_on_the_results": {"notes": ["The bands have a gap of 6.48 eV, against a gap of 6.48 eV without spin–orbit coupling.", "Within 0.3 eV of their bottom, the conduction bands have minima at Γ (one valley).", "The sums count the calculated bands' states within 1.2 eV of the band edges, with BoltzTraP2's limit on the Fermi function's argument (fd._FD_XMAX) set to 60. For the second set, our script finds the mean squared velocity at each energy in bins of 0.005 meV, on up to eight randomly shifted k-meshes.", "BoltzTraP2 interpolated the bands from 421 k-points that symmetry leaves distinct, and misses further points near the edges by about 1 meV. The crystal's lattice planes lie up to 8.9 Å apart, so each k-point near a band edge was put on a line of 12 across the zone, at right angles to those planes. As a check, the sums were repeated with lines of half as many, and with a Fourier series that is smoother from one line to the next, each time with other random shifts. That changes the given tables of Seebeck coefficients and conductivities by 5% or less, with a coefficient's size taken as at least 86 μV/K and at most 500. Any that it changes by over 5%, or doesn't give, is null, as is an axis's coefficient wherever its conductivity is. So is any mass or power factor that rests on one, or itself changes by over 10%, or whose best doping isn't settled.", "A Seebeck coefficient is also null where the Fermi level would lie over 0.5 eV beyond the gap, which wasn't calculated.", "The remaining notes are on the crystal's structure and ground state.", "The crystal's relaxation moved far from the starting structure."]}, "run_times": {"this_property": ["r²SCAN single point, 2 runs (16 atoms): 11 s (48 k-points) and 25 s (192 k-points) on 4 vCPUs (AMD EPYC).", "r²SCAN single point with band energies (16 atoms, 48 k-points, bands at 84 k-points): 13 s on 16 vCPUs (AMD EPYC).", "r²SCAN single point with band energies (16 atoms, 48 k-points, bands at 19 k-points): 15 s on 4 vCPUs (AMD EPYC).", "r²SCAN+SOC single point with band energies, 3 runs (16 atoms, 48 k-points): from 9 s (bands at 25 k-points) to 30 s (bands at 50 k-points) on 16 vCPUs, summing to 60 s.", "r²SCAN+SOC single point with band energies, 2 runs (16 atoms, 48 k-points): 2.6 min (bands at 140 k-points) and 3.0 min (bands at 141 k-points) on 16 vCPUs (Intel Xeon).", "BoltzTraP2, band interpolation and Boltzmann transport, 3 runs (16 atoms, 20 bands): from 47 s to 61 s (both of those: 421 irreducible k-points) on 4 vCPUs (Intel Xeon), summing to 2.7 min.", "BoltzTraP2, band interpolation and search for valleys (16 atoms, 20 bands, 146 irreducible k-points): 3 s on 4 vCPUs (AMD EPYC).", "Together these used 2.1 vCPU-hours."]}}